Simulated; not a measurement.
{"formula": "Sr2Pd2Sn", "space_group": "C2/c", "property": "plasma frequency and Fermi velocity", "method": {"name": "r²SCAN", "program": "The DFT code and BoltzTraP2 26.3.1", "known_error": "In our tests on 28 metals, its plasma frequencies missed the measured ones by 13% in the median and were mostly too high, most of all in the magnets Fe and FeSn, at 1.7 and 2.6 times the measured."}, "notes": ["BoltzTraP2 interpolated the bands from 1651 irreducible k-points. The sums over the Fermi surface are at 300 K, without spin–orbit coupling. The plasma frequency is Drude's, unscreened. All electrons are taken to have one mean free path λ, which isn't calculated. Correlations that make electrons heavier are left out."], "structure": {"cell": {"a": 10.329, "b": 5.981, "c": 8.492, "beta": 103.04}, "sites": [["Sr", "8f", 0.1492, 0.141, 0.1481], ["Pd", "8f", 0.131, 0.367, 0.4983], ["Sn", "4e", 0, 0.6332, 0.25]], "relaxed_in": "r²SCAN", "starting_structure": "a calculated one from the Open Quantum Materials Database"}, "values": {"plasma_frequency_eV": 2.75, "rms_fermi_velocity_1e5_m_per_s": 3.35, "resistivity_times_mean_free_path_1e-16_ohm_m2": 23.9, "lowest_plasma_frequency_eV": 2.27, "highest_plasma_frequency_eV": 3.52, "resistivity_times_mean_free_path_along_best_axis_1e-16_ohm_m2": 16.6, "resistivity_times_mean_free_path_along_worst_axis_1e-16_ohm_m2": 31.0}, "ground_state": {"method": "r²SCAN", "program": "dft", "energy_above_hull_meV_per_atom": 26, "magnetic_order": "none"}, "notes_on_the_results": {"notes": ["The plasma frequency is 3.52 eV at 6° from c and 2.27 across that direction, with a root mean square of 2.75. On their own k-mesh, these sums have 0.66 states per eV and atom at the Fermi level.", "The resistivity times λ is 16.6 × 10⁻¹⁶ Ω m² at 7° from c, 30.2 at 7° from the normal to the bc plane and 31.0 along b, with a harmonic mean of 23.9.", "The remaining notes are on the crystal's structure and ground state.", "The crystal lies 26 meV per atom above another structure of this formula, one from our own calculations in space group Fdd2."]}, "run_times": {"this_property": ["r²SCAN single point with band energies, 8 runs (10 atoms, 192 k-points): from 14 s (bands at 88 k-points) to 33 s (bands at 617 k-points) on 16 vCPUs (AMD EPYC), summing to 3.5 min.", "BoltzTraP2, band interpolation and Boltzmann transport, 4 runs (10 atoms, 4 bands): from 3 s (88 irreducible k-points) to 11 s (1,651 irreducible k-points) on 4 vCPUs (Intel Xeon), summing to 20 s.", "Together these used 57 vCPU-minutes."]}}